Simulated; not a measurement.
{"formula": "Pd3As2S8", "space_group": "P-3m1", "property": "large polarons", "method": {"name": "r²SCAN+rVV10, by Fröhlich's model and Feynman's solution of it, from the band masses, the Born charges and the vibrations at Γ, with the response to a field in r²SCAN", "program": "dft", "known_error": "In our tests on six simple semiconductors and halides, the electrons' coupling lay within 20% of the value that follows from measurements in five (listed by Devreese, arXiv:cond-mat/0004497) and was half of it in CuCl (whose measured phonon we took from memory), and holes, edges of d or f bands and compounds of Pb, Bi or Po weren't tested."}, "notes": ["Spin–orbit coupling is left out. Where an edge is made of the levels of As, other than s levels, it can change that carrier's mass severalfold, and the other values change with the mass.", "Masses are in electron masses, at the polar phonons' energy from each band edge, and α is the Fröhlich coupling. The model leaves out short-range forces, which can trap a carrier whatever its α.", "Here k is in the reciprocal vectors of the cell that is given.", "The remaining notes are on the crystal's structure and ground state.", "The gap in r²SCAN+rVV10 is typically 20 to 30% too narrow, by our tests."], "caution": "Some of these results are doubtful; see the notes after them.", "values": {"electron_frohlich_coupling": 0.288, "electron_polaron_binding_meV": 8.4, "electron_polaron_mass_m_e": 0.5, "hole_frohlich_coupling": 0.491, "hole_polaron_binding_meV": 14, "hole_polaron_mass_m_e": 1.7, "mean_longitudinal_polar_phonon_meV": 28}, "structure": {"cell": {"a": 6.901, "c": 7.436}, "sites": [["Pd", "3e", 0.5, 0, 0], ["As", "2d", "1/3", "2/3", 0.3429], ["S", "2d", "1/3", "2/3", 0.6177], ["S", "6i", 0.1751, 0.8249, 0.1769]], "relaxed_in": "r²SCAN+rVV10", "starting_structure": "a calculated one from the Open Quantum Materials Database"}, "ground_state": {"method": "r²SCAN+rVV10", "program": "dft", "energy_above_hull_meV_per_atom": 91, "magnetic_order": "none"}, "notes_on_the_results": {"notes": ["ε∞ is 7.18 and ε₀ is 8.27, and 1/ε∞ − 1/ε₀, as a mean over directions, is 0.0178. The longitudinal polar modes that screen most lie between 13 and 66 meV. One mean stands for them only roughly.", "Electrons, at a point near k = (0, 0, 0.3): the conductivity mass is 0.48, and α uses ⟨√m⟩² = 0.49. Summed over the polar modes, α is 0.29, and with a mean phonon of 29 meV the length √(ħ/2mω) is 16.3 Å. The polaron is bound by 8.4 meV, and its mass is 0.50.", "Holes, at A: the conductivity mass is 1.5, and α uses ⟨√m⟩² = 1.5, over 2 bands. Summed over the polar modes, α is 0.49, and with a mean phonon of 28 meV the length √(ħ/2mω) is 9.5 Å. The polaron is bound by 13.9 meV, and its mass is 1.7. By direction and band, the masses run from about 0.82 to 3.3 or more, so one mass stands for them only roughly.", "With so narrow a calculated gap, ε∞ and a light band's mass can be far off, and the polarons' values with them."]}, "run_times": {"this_property": ["r²SCAN+rVV10 finite-difference Γ-point phonons with their ground state (13 atoms, 5×5×5 k-mesh): 96 s on 16 vCPUs (Intel Xeon).", "r²SCAN DFPT permittivity and Born charges with their ground state (13 atoms, 5×5×5 k-mesh, further k-points of its own for the field's response): 38 s on 16 vCPUs (AMD EPYC).", "r²SCAN+rVV10 single point with band energies, 2 runs (13 atoms, 36 k-points): 7 s (bands at 70 k-points) and 14 s (bands at 56 k-points) on 16 vCPUs (Intel Xeon).", "Together these used 41 vCPU-minutes."]}}